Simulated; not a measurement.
{"step": "MoCp2Cl2* + Al* → MoCp2Cl* + AlCl*", "abbreviations": {"Cp": "cyclopentadienyl, C5H5"}, "face": "Mo(110)", "about": "Part of a network of reactions for the thermal atomic layer deposition of Mo on itself. The slab was cut from the crystal at rev-vdW-DF2's lattice (a = 3.149 Å), and is 6.7 Å thick, with its lowest 50% of atoms held. In rev-vdW-DF2's tests of this slab with Cl, CO and an adatom, a finer k-mesh than the energies' moved an energy of adsorption by up to 0.03 eV (1.5%), a wider cell (where the site was the same) by 0.02 eV (0.8%), and more held layers by 0.02 eV (0.9%), where the percentages are of those energies' mean size. ", "method": "Plane-wave PAW DFT in our DFT code. rev-vdW-DF2 made the structures and vibrations, from starts that learned potentials proposed, and r²SCAN+rVV10, optB88-vdW and RPBE are single points on those structures. optB88-vdW is close kin to rev-vdW-DF2, so their agreement shows little, and RPBE has no dispersion, so it binds large fragments too weakly. A star marks what is adsorbed. Each fragment is alone in its cell on a clean face, where a film that grows is crowded and rough. Energies are electronic, with no zero-point energy unless they say so. The slab is Mo100, with its lowest 50 atoms held, in a cell of 1.75 nm² by 25 Å, with a dipole correction. Its k-mesh is 2×2 shifted for structures and 3×3 for energies, which are extrapolated from a Gaussian smearing of 0.2 eV. Each energy had a search for lower electronic states. rev-vdW-DF2's also tested for a magnet, and the other methods have spin only where it found one. Wavenumbers are with the slab held still, so by the reduced mass the stretch of a bond to one of its atoms is too low, by up to about half where that atom is much the lighter. Reactants and products are each at their lowest found, and apart, from runs that aren't among those timed here. For a metal complex that any cycle doses, a whole silane, H2, O2, O3 and N2O, that is only among the forms in which it lands from the gas. Atoms count as bonded within 1.22 times the sum of their covalent radii plus 0.1 Å, and hollows of different stacking aren't told apart.", "search": "The learned potential PET-MAD began 36 scans and 80 guesses with the bonds half made, and refined the lowest. Another learned potential climbed from 32 copies of the lowest tops. DFT tried 1 of the lowest paths, and a lower one may exist. Moves between sites and conformers are taken to be faster than the step. One calculator jumped between all these structures, which is the likely cause of any warning on its trajectory's energy.", "known_errors": ["Against 15 barriers of small molecules on Ru, Rh, Ir and NiAl, derived from measurements (three are those of functionals that match molecular beams, one of them RPBE), the mean absolute error was 0.41 eV (46% of the mean size) in rev-vdW-DF2, 0.50 (55%) in r²SCAN+rVV10, 0.35 (39%) in optB88-vdW and 0.16 (18%) in RPBE. On average rev-vdW-DF2 put the 7 from the gas 0.56 eV (77%) too low, the 5 splittings on the surface 0.29 eV (31%) too low and the 3 recombinations 0.28 eV (22%) too high. In rev-vdW-DF2, 29 differences between them of over 0.2 eV (0.87 on average) were 58% off, and 86% had the right sign. So rev-vdW-DF2 missed our pass mark (0.2 eV and 25%, with differences under 50% off and 85% right in sign). RPBE met it. Trends between faces are barely tested. No measured case had a halogen, a precursor or a large ligand, or was on Mo or a silicide.", "In all 26 whole reactions that were checked against tabulated enthalpies (of metal halides, carbonyls and RuO₄), all four methods put the way from the gaseous precursor to the film too far uphill, by a mean 1.6 to 1.9 eV a molecule (47% to 57% of the mean size). Their spread doesn't show this error, and how it's shared among the steps is unknown.", "A random 162 steps were searched again on PET-MAD alone, about three times as hard and from another seed. In rev-vdW-DF2 its top was over 0.1 eV lower (about 14% of a typical barrier) in 24, and that much higher in 11. Only 10 of the lower ones were converged saddles that lead to the products, and those were at most 0.5 eV lower.", "As a test of the program alone, VASP made r²SCAN+rVV10 single points on the same structures for 1099 steps of smaller fragments without spin. Its barriers differed from our DFT code's by a mean 0.004 eV (0.6% of their mean size), and by at most 0.03."], "outcome": "The top is a saddle that was converged on DFT's forces, with a negative curvature along its mode. DFT relaxations from its two sides gave the structures before and after it. Those could stop at 0.05 eV/Å, so either may be a shelf and no true minimum.", "top_above_the_reactants_eV": {"rev-vdW-DF2": 0.11, "r²SCAN+rVV10": 0.2, "optB88-vdW": 0.13, "RPBE": 0.32, "range": "0.21 eV, 111% of their mean size (0.09 eV without RPBE)"}, "reaction_energy_eV": {"rev-vdW-DF2": -2.93, "r²SCAN+rVV10": -3.11, "optB88-vdW": -2.79, "RPBE": -2.62, "range": "0.49 eV, 17% of their mean size (0.32 eV without RPBE)", "signs": "agree"}, "rates": {"about": "By transition-state theory, at kT/h over the highest in free energy of the top and the two sides, with no tunnelling, diffusion or count of equivalent paths. Where two fragments meet, a constant is per site, and is to be multiplied by both coverages. The adsorbate's atoms vibrate harmonically on a rigid slab, with imaginary modes and those under 50 cm⁻¹ raised to that, which understates the entropy of what is loosely bound.", "°C": [200, 300, 400], "forward": {"rev-vdW-DF2_zero_point_change_to_the_top_eV": -0.03, "rev-vdW-DF2_prefactor_over_the_top_at_300_°C_per_s": "1.6e+13", "log10_rate_constant_per_s": {"rev-vdW-DF2": [12.3, 12.5, 12.6], "r²SCAN+rVV10": [11.3, 11.7, 12.0], "optB88-vdW": [12.1, 12.3, 12.5], "RPBE": [10.0, 10.7, 11.1], "range": [2.3, 1.8, 1.5], "range_without_RPBE": [1.0, 0.8, 0.6]}}, "backward": {"rev-vdW-DF2_zero_point_change_to_the_top_eV": 0.02, "rev-vdW-DF2_prefactor_over_the_top_at_300_°C_per_s": "1.9e+13", "log10_rate_constant_per_s": {"rev-vdW-DF2": [-19.4, -13.7, -9.7], "r²SCAN+rVV10": [-22.2, -16.0, -11.6], "optB88-vdW": [-18.2, -12.7, -8.8], "RPBE": [-18.3, -12.8, -8.9], "range": [4.0, 3.3, 2.8], "range_without_RPBE": [4.0, 3.3, 2.8]}}}, "in_rev-vdW-DF2": {"apart": {"MoCp2Cl2*": "Mo to 1 Mo; C to 2 Mo (×2); C to 1 Mo (×3); H to 1 Mo; Cl to 2 Mo; Cl to 1 Mo", "Al*": "Al to 4 Mo", "AlCl*": "Al to 4 Mo", "MoCp2Cl*": "Mo to 4 Mo; C to 2 Mo (×6); C to 1 Mo (×4); Cl to 3 Mo"}, "along_the_path": {"before": {"eV_against_the_top_on_the_structures_mesh": -0.19, "parting_Mo1–Cl22_Å": 2.54, "forming_Cl22–Al24_Å": 4.03, "bonded": "Mo to 2 Mo; C to 3 Mo; C to 1 Mo (×4); H to 1 Mo; Cl to 1 Mo; Cl to 3 Mo; Al to 4 Mo"}, "top": {"eV_against_the_top_on_the_structures_mesh": 0.0, "parting_Mo1–Cl22_Å": 2.54, "forming_Cl22–Al24_Å": 3.38, "bonded": "Mo to 2 Mo; C to 3 Mo; C to 1 Mo (×4); H to 1 Mo; Cl to 2 Mo; Cl to 3 Mo; Al to 4 Mo"}, "after": {"eV_against_the_top_on_the_structures_mesh": -2.56, "parting_Mo1–Cl22_Å": 3.99, "forming_Cl22–Al24_Å": 2.43, "bonded": "Mo to 4 Mo; C to 3 Mo; C to 1 Mo (×3); C to 2 Mo; H to 2 Mo; Cl to 2 Mo; Cl to 1 Mo; Al to 3 Mo"}}, "at_the_top": {"bonds_to_the_slab_Å": {"Mo1–Mo(s)": [3.2, 3.27], "C12–Mo(s)": [2.39, 2.44, 2.58], "C14–Mo(s)": [2.22], "C16–Mo(s)": [2.69], "C18–Mo(s)": [2.37], "C20–Mo(s)": [2.22], "H21–Mo(s)": [1.97], "Cl22–Mo(s)": [2.48, 2.98], "Cl23–Mo(s)": [2.51, 2.62, 2.81], "Al24–Mo(s)": [2.54, 2.64, 2.83, 3.06]}, "own_bonds_Å": {"Mo1–C2": 2.26, "Mo1–C4": 2.24, "C2–C4": 1.43, "Mo1–C6": 2.27, "C4–C6": 1.44, "Mo1–C8": 2.31, "C6–C8": 1.43, "Mo1–C10": 2.3, "C2–C10": 1.44, "C8–C10": 1.42, "Mo1–C12": 2.68, "C12–H13": 1.14, "C12–C14": 1.48, "C14–C16": 1.44, "C16–C18": 1.43, "Mo1–C20": 2.18, "C12–C20": 1.52, "C18–C20": 1.47, "Mo1–H21": 2.08, "C20–H21": 1.21, "Mo1–Cl22": 2.54, "Mo1–Cl23": 2.68}, "bader_charge_e": -1.08, "bader_charges_e": {"Mo1": 1.12, "C2": -0.12, "C4": -0.14, "C6": -0.14, "C8": -0.1, "C10": -0.11, "C12": -0.38, "C14": -0.2, "C16": -0.14, "C18": -0.18, "C20": -0.4, "Cl22": -0.63, "Cl23": -0.64, "Al24": 0.43}, "work_function_eV": {"clean": 4.84, "with_it": 3.79}, "d_band_centre_of_the_bonded_atoms_when_clean_eV": -0.2, "largest_move_of_a_slab_atom_Å": 0.17, "wavenumbers_cm-1": "102i 36 43 58 65 79 103 112 118 124 132 156 189 190 207 223 235 247 269 328 339 356 359 382 487 568 572 573 614 655 666 708 762 789 795 807 812 817 825 831 846 878 897 931 979 984 997 1017 1041 1050 1056 1092 1099 1204 1241 1242 1305 1334 1339 1354 1395 1412 1748 2534 3079 3083 3108 3127 3135 3144 3148 3159", "structure_Å": "Mo1 0.00 0.00 2.95; C2 0.45 1.27 4.76; H3 0.81 2.30 4.65; C4 1.27 0.10 4.79; H5 2.36 0.06 4.77; C6 0.39 -1.02 4.94; H7 0.68 -2.07 4.97; C8 -0.96 -0.54 4.99; H9 -1.85 -1.15 5.06; C10 -0.93 0.88 4.87; H11 -1.79 1.54 4.87; C12 1.11 2.16 1.82; H13 1.83 1.35 2.16; C14 1.44 3.55 2.23; H15 2.38 3.81 2.72; C16 0.20 4.26 2.42; H17 0.14 5.27 2.82; C18 -0.90 3.34 2.40; H19 -1.87 3.53 2.87; C20 -0.37 2.00 2.15; H21 -1.21 1.22 1.78; Cl22 -1.61 -1.87 2.34; Cl23 1.78 -1.80 2.06; Al24 -2.12 -5.19 2.01; Mo(s) 0.54 -1.09 -0.01; Mo(s) -0.35 1.40 0.01; Mo(s) 2.44 1.41 -0.02; Mo(s) 1.45 4.02 0.06; Mo(s) -1.29 4.03 0.16; Mo(s) -1.24 -3.69 0.02; Mo(s) -2.24 -1.13 0.07; Mo(s) 1.51 -3.72 0.03; Mo(s) 3.33 -1.16 0.05; Mo(s) -3.99 -3.77 0.06; Mo(s) -3.12 -6.34 -0.02; Mo(s) -0.37 -6.28 0.07"}}, "notes": ["MoCp2Cl2* is taken as it lands from the gas, with no full bond from its Mo to the slab. A form with one may be much lower, and may be the one in which it lands on another face.", "Whatever has over nine atoms other than H is in a wider cell than the rest. Each energy is taken against its own cell's clean slab.", "Past the top further bonds part, to give MoH(cyclo[CCHCHCHCH])CpCl* + AlCl*, so the path doesn't end at the equation's products, and any backward rate follows only from detailed balance."], "doubts": ["Some of these results are doubtful; see the notes after them."], "notes_on_the_results": {"doubts": ["MoCp2Cl* has a ring that lies on the slab, and holds its Mo by only one carbon, so it's well on the way to splitting."]}, "run_times": ["a search for a fragment's poses with the learned potential PET-MAD (123 atoms): 696 s on 16 vCPUs (AMD EPYC).", "a search for a step's saddles with the learned potential PET-MAD (124 atoms): 3,965 s on 16 vCPUs (Intel Xeon).", "rev-vdW-DF2 search for a saddle and its ends in our DFT code, with the learned potential PET-MAD choosing the steps (124 atoms): 7,143 s on 16 vCPUs (AMD EPYC).", "rev-vdW-DF2 relaxation of a slab in our DFT code (100 atoms): 112 s on 16 vCPUs (AMD EPYC).", "rev-vdW-DF2 single point on a slab in our DFT code, with a search for lower electronic states, 2 runs (100 atoms): 64 to 610 s each on 16 vCPUs (AMD EPYC).", "r²SCAN+rVV10 single point on a slab in our DFT code, with a search for lower electronic states, 2 runs (100 to 124 atoms): 253 to 583 s each on 16 vCPUs (AMD EPYC, Intel Xeon).", "optB88-vdW single point on a slab in our DFT code, with a search for lower electronic states, 2 runs (100 to 124 atoms): 78 to 157 s each on 16 vCPUs (AMD EPYC).", "RPBE single point on a slab in our DFT code, with a search for lower electronic states, 2 runs (100 to 124 atoms): 63 to 117 s each on 16 vCPUs (AMD EPYC).", "searches for saddles and their ends with a learned potential, and not DFT (124 atoms): 36 s on one shared H100.", "a run of our DFT code that needed more memory (124 atoms): 301 s on 16 vCPUs (AMD EPYC).", "rev-vdW-DF2 single point on a slab in our DFT code, with a search for lower electronic states (124 atoms): 989 s on 32 vCPUs (Intel Xeon).", "rev-vdW-DF2 force constants of an adsorbate by finite differences in our DFT code, 4 runs (124 atoms): 1,274 to 1,625 s each on 16 vCPUs (AMD EPYC)."]}